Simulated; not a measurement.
{"material": "amorphous Al₀.₉La₀.₁O₁.₅ on Ge₇Sn", "family": "amorphous insulators on silicon, germanium and other cubic channels", "design": {"channel": "Ge7Sn", "host": "Al", "guest": "La", "share": 0.1, "nitrogen": 0}, "what": "one periodic stack of amorphous Al₀.₉La₀.₁O₁.₅ and Ge₇Sn(001), with two interfaces", "formula": "Al54La6Sn12Ge76O106", "method": "A stack is periodic, with two abrupt interfaces on Ge₇Sn(001), and has no native oxide, interlayer, hydrogen or fixed charge. The insulator has just enough extra anions to take the electrons of the faces' cut bonds. The channel is an unstrained, ordered cell of eight atoms, and not a random alloy. The insulator was melted and quenched between the faces by the learned potential PET-MAD, with every mass set to 25 u, under restraints that keep the channel whole, its back bonds free of anions, the anions apart and the film unpolarised. Then r²SCAN relaxed it for up to about eight steps at one k-point, with the channel's inner planes held, and lined up the two sides by the potentials at their atoms. The insulator's edges are medians over 6 cells of the glass alone, which PET-MAD quenched and r²SCAN relaxed. They are from PBE0 with 1/ε∞ of exact exchange, in one snapshot of PET-MAD's zero-point and 300 K vibrations. The channel's edges are HSE06's at r²SCAN's lattice, with the valence edge raised as spin–orbit coupling raises r²SCAN's. The code is our DFT code, but for the channel's lattice and spin–orbit shift and the glass's ε∞, which are VASP's.", "check_against_measurements": {"summary": "This method failed its check, against internal photoemission from one group on 12 channels and photoemission from seven groups on silicon. Between channels, a change in the insulator's conduction edge over the channel's valence edge was 0.68 eV off (root mean square), where 0.5 was allowed and predicting no change gives 0.70. A change of insulator was 0.69 eV off for electrons, against 0.64, and 0.87 for holes, against 0.92. Without silica, both were about twice as far off as predicting no change. Against internal photoemission, the conduction edges of insulators other than silica lay 0.5 eV too low on silicon, on average, and 0.5 eV too high on germanium. Barriers for holes were 0.7 eV too high on average, and Al₂O₃'s and HfO₂'s on silicon 0.9 to 2.3 eV too high. Nine of the alloy channels weren't compared, SiGe among them. The channel's gap, which the barrier for electrons subtracts, is unchecked, as are the density, the permittivity and the bonds.", "properties": {}}, "caveats": ["The potential feels no long-range field, and it sets where the ions near the interface end up, and so the interface's dipole. Melting eight pairs again in r²SCAN moved their mean barriers by up to 0.7 eV, and the standard errors leave that out.", "A stack has a gap if r²SCAN gives it over 0.3 eV at its one k-point. The others are averaged in, and the mean is unsound if they are the majority.", "By our own rule, a cell is partly crystallised if its cations' strongest Bragg peak is over half a perfect crystal's. Glassy ones have 0.15 to 0.4 of it, and some lie between.", "The hybrid's gaps of these glasses can miss those of real films by about 2 eV either way. Silica's is 9.9 eV against a measured 8.9 (Afanas'ev and Stesmans, 2000)."], "caution": "Some of these results are doubtful; see the notes after them.", "against_photoemission": "This very pair wasn't compared. In the check's Al₂O₃ on Ge₇Sn, the insulator's conduction edge over the channel's valence edge is within 0.1 eV of one group's measured value, and the barrier for holes is 0.97 eV above what follows from that group's gap of the insulator. This design may miss by another amount.", "this_stack": {"electron_barrier_ev": null, "hole_barrier_ev": null, "r2scan_gap_at_one_k_point_ev": 0.294}, "mean_of_all_stacks": {"electron_barrier_ev": null, "hole_barrier_ev": null, "percent_with_a_gap": 30.0}, "partly_crystallised": false, "strongest_bragg_peak_of_the_cations": 0.214, "mean_atom_of_the_channel_faces": {"bonds_to_insulator_anions": 2.0, "bonds_to_insulator_cations": 0.062, "bonds_along_the_face": 0.125, "share_with_under_four_bonds": 0.0}, "largest_force_left_ev_angstrom": 0.094, "quench_ps": 13.8, "structure_from_learned_potential": {"lattice_angstrom": [[11.592, 0.0, 0.0], [0.0, 11.592, 0.0], [0.0, 0.0, 31.593]], "sites_fractional": [["Ge", 0.9458, 0.9527, 0.4613], ["Ge", 0.2577, 0.2537, 0.4627], ["Ge", 0.0028, 0.4887, 0.4627], ["Ge", 0.231, 0.7779, 0.4652], ["Ge", 0.5189, 0.9816, 0.4597], ["Ge", 0.7748, 0.2943, 0.4575], ["Ge", 0.536, 0.5226, 0.46], ["Ge", 0.78, 0.8051, 0.466], ["Ge", 0.1411, 0.386, 0.4151], ["Sn", 0.3823, 0.1162, 0.416], ["Ge", 0.1063, 0.8775, 0.4134], ["Sn", 0.3847, 0.6546, 0.4202], ["Ge", 0.627, 0.3834, 0.4111], ["Sn", 0.8821, 0.1304, 0.4156], ["Ge", 0.6419, 0.8772, 0.4101], ["Sn", 0.8718, 0.6368, 0.4204], ["Ge", 0.0142, 0.26, 0.3685], ["Ge", 0.2413, 0.9969, 0.3689], ["Ge", 0.9999, 0.7502, 0.3664], ["Ge", 0.26, 0.5121, 0.3702], ["Ge", 0.5051, 0.2528, 0.368], ["Ge", 0.7537, 0.0063, 0.3655], ["Ge", 0.512, 0.7595, 0.3661], ["Ge", 0.752, 0.5035, 0.3676], ["Ge", 0.125, 0.125, 0.3226], ["Ge", 0.375, 0.375, 0.3226], ["Ge", 0.125, 0.625, 0.3226], ["Ge", 0.375, 0.875, 0.3226], ["Ge", 0.625, 0.125, 0.3226], ["Ge", 0.875, 0.375, 0.3226], ["Ge", 0.625, 0.625, 0.3226], ["Ge", 0.875, 0.875, 0.3226], ["Ge", 0.0041, 0.9959, 0.2782], ["Ge", 0.2459, 0.2541, 0.2782], ["Ge", 0.0041, 0.4959, 0.2782], ["Ge", 0.2459, 0.7541, 0.2782], ["Ge", 0.5041, 0.9959, 0.2782], ["Ge", 0.7459, 0.2541, 0.2782], ["Ge", 0.5041, 0.4959, 0.2782], ["Ge", 0.7459, 0.7541, 0.2782], ["Ge", 0.125, 0.375, 0.2308], ["Sn", 0.375, 0.125, 0.2308], ["Ge", 0.125, 0.875, 0.2308], ["Sn", 0.375, 0.625, 0.2308], ["Ge", 0.625, 0.375, 0.2308], ["Sn", 0.875, 0.125, 0.2308], ["Ge", 0.625, 0.875, 0.2308], ["Sn", 0.875, 0.625, 0.2308], ["Ge", 0.0041, 0.2541, 0.1835], ["Ge", 0.2459, 0.9959, 0.1835], ["Ge", 0.0041, 0.7541, 0.1835], ["Ge", 0.2459, 0.4959, 0.1835], ["Ge", 0.5041, 0.2541, 0.1835], ["Ge", 0.7459, 0.9959, 0.1835], ["Ge", 0.5041, 0.7541, 0.1835], ["Ge", 0.7459, 0.4959, 0.1835], ["Ge", 0.125, 0.125, 0.1391], ["Ge", 0.375, 0.375, 0.1391], ["Ge", 0.125, 0.625, 0.1391], ["Ge", 0.375, 0.875, 0.1391], ["Ge", 0.625, 0.125, 0.1391], ["Ge", 0.875, 0.375, 0.1391], ["Ge", 0.625, 0.625, 0.1391], ["Ge", 0.875, 0.875, 0.1391], ["Ge", 0.0117, 0.9907, 0.0926], ["Ge", 0.2475, 0.2547, 0.0947], ["Ge", 0.005, 0.4946, 0.0951], ["Ge", 0.2492, 0.7565, 0.0927], ["Ge", 0.5057, 0.9931, 0.0939], ["Ge", 0.7455, 0.2559, 0.093], ["Ge", 0.5083, 0.4919, 0.0915], ["Ge", 0.753, 0.7459, 0.0965], ["Ge", 0.1294, 0.3819, 0.0483], ["Sn", 0.3694, 0.1195, 0.0475], ["Ge", 0.1374, 0.8744, 0.0405], ["Sn", 0.3772, 0.6258, 0.0455], ["Ge", 0.6337, 0.3738, 0.0409], ["Sn", 0.881, 0.1263, 0.0485], ["Ge", 0.63, 0.8611, 0.0513], ["Sn", 0.8869, 0.6268, 0.0465], ["Ge", 0.0262, 0.2445, 0.0026], ["Ge", 0.2393, 0.0207, 0.987], ["Ge", 0.0262, 0.735, 0.9946], ["Ge", 0.2239, 0.5198, 0.999], ["Ge", 0.5129, 0.2344, 0.9984], ["Ge", 0.781, 0.9557, 0.0113], ["Ge", 0.543, 0.719, 0.0009], ["Ge", 0.7535, 0.5149, 0.9934], ["O", 0.356, 0.2638, 0.6011], ["Al", 0.6415, 0.7902, 0.7544], ["Al", 0.3401, 0.8672, 0.7536], ["O", 0.4222, 0.042, 0.7875], ["O", 0.3102, 0.9706, 0.8719], ["O", 0.4241, 0.3957, 0.8806], ["Al", 0.9734, 0.2973, 0.7228], ["O", 0.7595, 0.7581, 0.9108], ["O", 0.3655, 0.8005, 0.5736], ["O", 0.2214, 0.1718, 0.8157], ["O", 0.6311, 0.6023, 0.9826], ["O", 0.6019, 0.5431, 0.6428], ["O", 0.5785, 0.06, 0.6226], ["Al", 0.9168, 0.9392, 0.6319], ["Al", 0.4848, 0.1876, 0.62], ["Al", 0.0982, 0.8702, 0.8124], ["Al", 0.2014, 0.9, 0.9017], ["Al", 0.7058, 0.6111, 0.6759], ["O", 0.2421, 0.8942, 0.4994], ["Al", 0.1052, 0.8013, 0.6103], ["Al", 0.4191, 0.3392, 0.7414], ["O", 0.5618, 0.9602, 0.9076], ["O", 0.999, 0.7796, 0.7829], ["Al", 0.5039, 0.7013, 0.8148], ["O", 0.4898, 0.8878, 0.5005], ["O", 0.6073, 0.0937, 0.4789], ["Al", 0.2922, 0.9161, 0.5507], ["Al", 0.4857, 0.9855, 0.6745], ["O", 0.085, 0.6848, 0.5742], ["Al", 0.5319, 0.1035, 0.7593], ["O", 0.6644, 0.7244, 0.7066], ["O", 0.6569, 0.574, 0.4866], ["O", 0.5879, 0.305, 0.6346], ["O", 0.2332, 0.769, 0.9255], ["Al", 0.4221, 0.0284, 0.9034], ["O", 0.8907, 0.8582, 0.9929], ["La", 0.5601, 0.8795, 0.5675], ["O", 0.7392, 0.2624, 0.5102], ["O", 0.6457, 0.6769, 0.7955], ["O", 0.6646, 0.1704, 0.9043], ["O", 0.511, 0.7633, 0.949], ["La", 0.8602, 0.3477, 0.8888], ["O", 0.3184, 0.4433, 0.7649], ["Al", 0.3069, 0.1749, 0.5603], ["O", 0.9897, 0.7558, 0.9385], ["Al", 0.1997, 0.2042, 0.762], ["La", 0.7788, 0.0953, 0.7216], ["Al", 0.9486, 0.056, 0.8591], ["O", 0.5604, 0.2513, 0.7387], ["O", 0.7908, 0.0046, 0.6494], ["O", 0.8456, 0.1643, 0.8492], ["O", 0.1455, 0.0046, 0.9375], ["La", 0.3733, 0.6329, 0.9026], ["Al", 0.705, 0.6202, 0.538], ["O", 0.9625, 0.2234, 0.5333], ["Al", 0.9038, 0.8993, 0.772], ["Al", 0.3694, 0.4382, 0.822], ["Al", 0.1114, 0.1596, 0.9284], ["O", 0.2501, 0.4933, 0.5605], ["Al", 0.307, 0.0413, 0.8212], ["O", 0.2352, 0.9184, 0.7953], ["O", 0.1746, 0.9207, 0.5877], ["O", 0.1614, 0.1356, 0.5645], ["O", 0.982, 0.0082, 0.5118], ["Al", 0.8366, 0.621, 0.8991], ["O", 0.7552, 0.8881, 0.7684], ["O", 0.4681, 0.8588, 0.6439], ["O", 0.3554, 0.9625, 0.7094], ["O", 0.3215, 0.2244, 0.7301], ["Al", 0.5829, 0.414, 0.6738], ["O", 0.1585, 0.1655, 0.9858], ["Al", 0.9338, 0.6496, 0.5988], ["O", 0.8536, 0.5689, 0.7701], ["Al", 0.3646, 0.4193, 0.5373], ["O", 0.9366, 0.4381, 0.7072], ["Al", 0.179, 0.6819, 0.6993], ["Al", 0.527, 0.273, 0.8876], ["O", 0.1802, 0.6541, 0.4903], ["O", 0.0651, 0.1446, 0.8749], ["O", 0.4337, 0.4504, 0.4905], ["O", 0.1162, 0.608, 0.9761], ["O", 0.7429, 0.9569, 0.9558], ["Al", 0.0733, 0.1302, 0.5189], ["O", 0.6065, 0.1186, 0.9873], ["O", 0.3078, 0.2804, 0.5176], ["O", 0.1076, 0.8302, 0.8652], ["O", 0.9397, 0.9798, 0.7277], ["O", 0.47, 0.451, 0.5777], ["Al", 0.5139, 0.5852, 0.6014], ["O", 0.5238, 0.7525, 0.8665], ["O", 0.4634, 0.3361, 0.7985], ["O", 0.1919, 0.525, 0.6984], ["Al", 0.877, 0.1239, 0.5601], ["O", 0.0274, 0.3713, 0.8563], ["O", 0.6918, 0.4317, 0.7834], ["La", 0.8849, 0.3985, 0.56], ["O", 0.0427, 0.4896, 0.5167], ["O", 0.5852, 0.0155, 0.7174], ["Al", 0.3367, 0.3461, 0.9235], ["Al", 0.1541, 0.2697, 0.8554], ["Al", 0.0532, 0.0549, 0.6973], ["O", 0.468, 0.2827, 0.9457], ["O", 0.9636, 0.1779, 0.691], ["O", 0.9898, 0.2532, 0.9473], ["O", 0.0239, 0.6593, 0.7082], ["O", 0.648, 0.1399, 0.7967], ["O", 0.6428, 0.3071, 0.8501], ["Al", 0.6437, 0.0582, 0.9391], ["O", 0.8421, 0.2844, 0.7509], ["Al", 0.9877, 0.6381, 0.7631], ["O", 0.4411, 0.4107, 0.6916], ["Al", 0.61, 0.3067, 0.7927], ["Al", 0.698, 0.161, 0.8489], ["O", 0.9802, 0.6076, 0.8773], ["O", 0.2214, 0.2576, 0.9084], ["La", 0.2897, 0.445, 0.638], ["O", 0.877, 0.4013, 0.4735], ["Al", 0.2889, 0.1007, 0.6945], ["O", 0.4462, 0.1515, 0.874], ["Al", 0.9623, 0.5506, 0.6724], ["O", 0.8205, 0.5111, 0.9415], ["O", 0.1069, 0.3222, 0.75], ["O", 0.4823, 0.804, 0.7721], ["Al", 0.5971, 0.3607, 0.5808], ["Al", 0.8023, 0.4325, 0.7425], ["O", 0.0525, 0.9489, 0.6563], ["O", 0.9475, 0.7993, 0.6143], ["Al", 0.355, 0.7674, 0.6283], ["O", 0.8027, 0.2194, 0.5978], ["O", 0.1448, 0.1561, 0.4724], ["O", 0.3766, 0.0422, 0.5577], ["O", 0.6947, 0.4585, 0.5618], ["O", 0.7677, 0.5381, 0.8599], ["O", 0.5542, 0.2229, 0.5618], ["O", 0.2068, 0.7486, 0.6487], ["Al", 0.1464, 0.587, 0.5386], ["O", 0.3874, 0.6193, 0.6286], ["O", 0.0914, 0.5467, 0.7878], ["Al", 0.7205, 0.0977, 0.6135], ["O", 0.2992, 0.4674, 0.9533], ["O", 0.5925, 0.6787, 0.5706], ["O", 0.9061, 0.963, 0.8975], ["O", 0.415, 0.5851, 0.8281], ["O", 0.4149, 0.1209, 0.6631], ["O", 0.8397, 0.6215, 0.6506], ["O", 0.9654, 0.0438, 0.5943], ["O", 0.2249, 0.4001, 0.837], ["O", 0.7269, 0.7785, 0.5166], ["O", 0.0087, 0.518, 0.6209], ["Al", 0.0969, 0.6984, 0.8997], ["Al", 0.1035, 0.5049, 0.8451], ["Al", 0.6469, 0.153, 0.5264], ["O", 0.8496, 0.609, 0.5564], ["Al", 0.6055, 0.8089, 0.9077], ["Al", 0.7357, 0.5614, 0.8074], ["O", 0.3655, 0.0223, 0.9549], ["O", 0.2567, 0.7495, 0.7371], ["O", 0.1777, 0.1203, 0.6556], ["O", 0.7049, 0.4669, 0.7016], ["Al", 0.1172, 0.0505, 0.6111], ["O", 0.1621, 0.0809, 0.7343], ["Al", 0.8662, 0.8631, 0.9343], ["O", 0.1927, 0.5979, 0.875], ["O", 0.735, 0.0503, 0.5564], ["O", 0.9836, 0.9775, 0.8123], ["Al", 0.1782, 0.4646, 0.7506]]}, "structure_after_r2scan": {"lattice_angstrom": [[11.592, 0.0, 0.0], [0.0, 11.592, 0.0], [0.0, 0.0, 31.593]], "sites_fractional": [["Ge", 0.9429, 0.9408, 0.4625], ["Ge", 0.2447, 0.2466, 0.4637], ["Ge", 0.9943, 0.4812, 0.4635], ["Ge", 0.2252, 0.7698, 0.4658], ["Ge", 0.5105, 0.9734, 0.4599], ["Ge", 0.7667, 0.2861, 0.4586], ["Ge", 0.5275, 0.5126, 0.4616], ["Ge", 0.7747, 0.799, 0.4672], ["Ge", 0.1365, 0.3838, 0.4157], ["Sn", 0.3755, 0.1131, 0.4173], ["Ge", 0.104, 0.8722, 0.4123], ["Sn", 0.3818, 0.6481, 0.4197], ["Ge", 0.6217, 0.3774, 0.4106], ["Sn", 0.882, 0.1244, 0.4168], ["Ge", 0.6399, 0.8756, 0.4107], ["Sn", 0.8689, 0.6323, 0.4213], ["Ge", 0.0112, 0.2576, 0.3696], ["Ge", 0.2386, 0.994, 0.3689], ["Ge", 0.9956, 0.7458, 0.3661], ["Ge", 0.2562, 0.5087, 0.3697], ["Ge", 0.5002, 0.2479, 0.3678], ["Ge", 0.7522, 0.0045, 0.3658], ["Ge", 0.5104, 0.7581, 0.3669], ["Ge", 0.7487, 0.5006, 0.3686], ["Ge", 0.125, 0.125, 0.3226], ["Ge", 0.375, 0.375, 0.3226], ["Ge", 0.125, 0.625, 0.3226], ["Ge", 0.375, 0.875, 0.3226], ["Ge", 0.625, 0.125, 0.3226], ["Ge", 0.875, 0.375, 0.3226], ["Ge", 0.625, 0.625, 0.3226], ["Ge", 0.875, 0.875, 0.3226], ["Ge", 0.0041, 0.9959, 0.2782], ["Ge", 0.2459, 0.2541, 0.2782], ["Ge", 0.0041, 0.4959, 0.2782], ["Ge", 0.2459, 0.7541, 0.2782], ["Ge", 0.5041, 0.9959, 0.2782], ["Ge", 0.7459, 0.2541, 0.2782], ["Ge", 0.5041, 0.4959, 0.2782], ["Ge", 0.7459, 0.7541, 0.2782], ["Ge", 0.125, 0.375, 0.2308], ["Sn", 0.375, 0.125, 0.2308], ["Ge", 0.125, 0.875, 0.2308], ["Sn", 0.375, 0.625, 0.2308], ["Ge", 0.625, 0.375, 0.2308], ["Sn", 0.875, 0.125, 0.2308], ["Ge", 0.625, 0.875, 0.2308], ["Sn", 0.875, 0.625, 0.2308], ["Ge", 0.0041, 0.2541, 0.1835], ["Ge", 0.2459, 0.9959, 0.1835], ["Ge", 0.0041, 0.7541, 0.1835], ["Ge", 0.2459, 0.4959, 0.1835], ["Ge", 0.5041, 0.2541, 0.1835], ["Ge", 0.7459, 0.9959, 0.1835], ["Ge", 0.5041, 0.7541, 0.1835], ["Ge", 0.7459, 0.4959, 0.1835], ["Ge", 0.125, 0.125, 0.1391], ["Ge", 0.375, 0.375, 0.1391], ["Ge", 0.125, 0.625, 0.1391], ["Ge", 0.375, 0.875, 0.1391], ["Ge", 0.625, 0.125, 0.1391], ["Ge", 0.875, 0.375, 0.1391], ["Ge", 0.625, 0.625, 0.1391], ["Ge", 0.875, 0.875, 0.1391], ["Ge", 0.0102, 0.991, 0.0928], ["Ge", 0.2464, 0.2541, 0.0952], ["Ge", 0.0013, 0.4971, 0.0957], ["Ge", 0.2462, 0.7586, 0.0929], ["Ge", 0.5008, 0.9975, 0.0943], ["Ge", 0.7432, 0.2562, 0.0936], ["Ge", 0.5068, 0.4922, 0.092], ["Ge", 0.7496, 0.7479, 0.0965], ["Ge", 0.1237, 0.3799, 0.05], ["Sn", 0.365, 0.1214, 0.0462], ["Ge", 0.133, 0.8753, 0.0399], ["Sn", 0.3723, 0.6246, 0.0462], ["Ge", 0.6306, 0.3733, 0.0415], ["Sn", 0.8749, 0.1241, 0.0487], ["Ge", 0.6224, 0.8642, 0.0523], ["Sn", 0.8821, 0.628, 0.0465], ["Ge", 0.0204, 0.2426, 0.0045], ["Ge", 0.2339, 0.0198, 0.9886], ["Ge", 0.0203, 0.7351, 0.9961], ["Ge", 0.2172, 0.5169, 0.0014], ["Ge", 0.509, 0.236, 0.9995], ["Ge", 0.7723, 0.9555, 0.0121], ["Ge", 0.5339, 0.723, 0.0023], ["Ge", 0.7457, 0.5169, 0.9961], ["O", 0.3396, 0.2588, 0.6015], ["Al", 0.6251, 0.784, 0.7559], ["Al", 0.3234, 0.8568, 0.7536], ["O", 0.4044, 0.041, 0.7887], ["O", 0.2962, 0.9699, 0.8722], ["O", 0.4091, 0.3948, 0.882], ["Al", 0.9553, 0.2894, 0.722], ["O", 0.7466, 0.7532, 0.9122], ["O", 0.3495, 0.7946, 0.5735], ["O", 0.2012, 0.1647, 0.8165], ["O", 0.6245, 0.6063, 0.9875], ["O", 0.5843, 0.5387, 0.644], ["O", 0.56, 0.0553, 0.6239], ["Al", 0.899, 0.9311, 0.6327], ["Al", 0.467, 0.1834, 0.6216], ["Al", 0.0818, 0.8634, 0.8131], ["Al", 0.1892, 0.8979, 0.903], ["Al", 0.689, 0.6059, 0.677], ["O", 0.2291, 0.8876, 0.4995], ["Al", 0.0882, 0.7968, 0.6114], ["Al", 0.4006, 0.3339, 0.7424], ["O", 0.5533, 0.9579, 0.9071], ["O", 0.982, 0.7721, 0.7844], ["Al", 0.4876, 0.6969, 0.816], ["O", 0.4748, 0.8756, 0.4988], ["O", 0.5927, 0.0851, 0.4822], ["Al", 0.275, 0.9102, 0.5511], ["Al", 0.4686, 0.9803, 0.6749], ["O", 0.072, 0.679, 0.5751], ["Al", 0.5145, 0.0988, 0.76], ["O", 0.649, 0.7186, 0.7082], ["O", 0.6456, 0.5671, 0.4883], ["O", 0.5696, 0.3002, 0.6363], ["O", 0.2194, 0.7655, 0.9261], ["Al", 0.4116, 0.0242, 0.9033], ["O", 0.8828, 0.8596, 0.9942], ["La", 0.5426, 0.8751, 0.5671], ["O", 0.7222, 0.2621, 0.5109], ["O", 0.6293, 0.6702, 0.7969], ["O", 0.6607, 0.1708, 0.9065], ["O", 0.5009, 0.7599, 0.9498], ["La", 0.8444, 0.3385, 0.8903], ["O", 0.2981, 0.4371, 0.7654], ["Al", 0.2909, 0.1688, 0.561], ["O", 0.9809, 0.7541, 0.9406], ["Al", 0.1806, 0.1977, 0.7626], ["La", 0.763, 0.0861, 0.723], ["Al", 0.9332, 0.0515, 0.86], ["O", 0.5413, 0.2461, 0.7398], ["O", 0.773, 0.9974, 0.6498], ["O", 0.8289, 0.1573, 0.8488], ["O", 0.1355, 0.0021, 0.9394], ["La", 0.3573, 0.6288, 0.9033], ["Al", 0.6926, 0.6161, 0.5391], ["O", 0.943, 0.211, 0.5334], ["Al", 0.8868, 0.8919, 0.7735], ["Al", 0.3511, 0.436, 0.8219], ["Al", 0.0993, 0.1555, 0.9301], ["O", 0.2385, 0.4886, 0.5609], ["Al", 0.2869, 0.0332, 0.8204], ["O", 0.2198, 0.9084, 0.7957], ["O", 0.1591, 0.9146, 0.5883], ["O", 0.1451, 0.1309, 0.5659], ["O", 0.9838, 0.9897, 0.5125], ["Al", 0.8189, 0.6147, 0.8996], ["O", 0.7379, 0.8822, 0.7705], ["O", 0.4514, 0.8545, 0.6437], ["O", 0.3394, 0.9546, 0.7103], ["O", 0.3031, 0.2183, 0.7311], ["Al", 0.5647, 0.4099, 0.6753], ["O", 0.1501, 0.1641, 0.9872], ["Al", 0.9201, 0.644, 0.5987], ["O", 0.8371, 0.5619, 0.7707], ["Al", 0.3527, 0.4121, 0.5383], ["O", 0.9191, 0.4311, 0.7071], ["Al", 0.1615, 0.6747, 0.6995], ["Al", 0.5145, 0.2758, 0.8893], ["O", 0.1715, 0.6473, 0.4908], ["O", 0.048, 0.1419, 0.877], ["O", 0.4222, 0.4431, 0.4913], ["O", 0.1079, 0.6054, 0.9802], ["O", 0.7294, 0.9512, 0.9572], ["Al", 0.0577, 0.1212, 0.5201], ["O", 0.5998, 0.1185, 0.9878], ["O", 0.2943, 0.2744, 0.5184], ["O", 0.0941, 0.829, 0.8663], ["O", 0.9237, 0.97, 0.7288], ["O", 0.4574, 0.447, 0.5785], ["Al", 0.4995, 0.5815, 0.602], ["O", 0.5086, 0.7485, 0.8677], ["O", 0.4478, 0.3368, 0.7993], ["O", 0.1728, 0.5176, 0.6981], ["Al", 0.8596, 0.122, 0.5644], ["O", 0.0115, 0.3672, 0.8578], ["O", 0.6773, 0.4241, 0.7843], ["La", 0.8707, 0.3949, 0.5611], ["O", 0.0321, 0.4832, 0.5177], ["O", 0.5679, 0.0112, 0.718], ["Al", 0.3238, 0.3427, 0.9248], ["Al", 0.1384, 0.2647, 0.8566], ["Al", 0.0372, 0.0448, 0.698], ["O", 0.46, 0.2876, 0.9477], ["O", 0.9476, 0.1676, 0.6915], ["O", 0.9783, 0.2493, 0.9498], ["O", 0.0065, 0.653, 0.7088], ["O", 0.6294, 0.1353, 0.798], ["O", 0.6273, 0.3025, 0.8509], ["Al", 0.6341, 0.0558, 0.9397], ["O", 0.8244, 0.2767, 0.7501], ["Al", 0.9707, 0.6316, 0.7637], ["O", 0.4228, 0.4064, 0.6927], ["Al", 0.5927, 0.301, 0.7934], ["Al", 0.6806, 0.1559, 0.8501], ["O", 0.962, 0.6084, 0.8785], ["O", 0.2084, 0.2538, 0.9095], ["La", 0.2747, 0.4413, 0.6382], ["O", 0.8697, 0.3925, 0.4731], ["Al", 0.2716, 0.0926, 0.696], ["O", 0.4401, 0.151, 0.8775], ["Al", 0.9442, 0.545, 0.6728], ["O", 0.8028, 0.5067, 0.943], ["O", 0.0881, 0.315, 0.7496], ["O", 0.4658, 0.7987, 0.7731], ["Al", 0.5836, 0.3564, 0.5828], ["Al", 0.7855, 0.4256, 0.743], ["O", 0.0354, 0.9376, 0.657], ["O", 0.93, 0.7928, 0.6138], ["Al", 0.3385, 0.7628, 0.6284], ["O", 0.7857, 0.216, 0.6011], ["O", 0.1285, 0.1544, 0.4738], ["O", 0.3601, 0.0358, 0.5576], ["O", 0.6825, 0.4539, 0.5643], ["O", 0.7513, 0.5298, 0.8611], ["O", 0.5398, 0.2197, 0.5633], ["O", 0.1908, 0.743, 0.6493], ["Al", 0.1348, 0.5825, 0.5392], ["O", 0.3728, 0.6157, 0.6289], ["O", 0.0743, 0.5392, 0.788], ["Al", 0.7016, 0.0931, 0.6153], ["O", 0.2859, 0.4639, 0.9547], ["O", 0.58, 0.675, 0.5716], ["O", 0.8923, 0.9601, 0.8992], ["O", 0.3963, 0.5825, 0.829], ["O", 0.3961, 0.1153, 0.6641], ["O", 0.8222, 0.6164, 0.6512], ["O", 0.9496, 0.0367, 0.5954], ["O", 0.2095, 0.3945, 0.8385], ["O", 0.7158, 0.7737, 0.5169], ["O", 0.9909, 0.5124, 0.6211], ["Al", 0.0808, 0.6969, 0.8995], ["Al", 0.0886, 0.4989, 0.8454], ["Al", 0.6323, 0.1513, 0.5277], ["O", 0.8377, 0.6039, 0.5558], ["Al", 0.5931, 0.8058, 0.9081], ["Al", 0.7197, 0.5538, 0.8083], ["O", 0.357, 0.0122, 0.9548], ["O", 0.2399, 0.7397, 0.7376], ["O", 0.1602, 0.109, 0.657], ["O", 0.6874, 0.462, 0.7027], ["Al", 0.1009, 0.0429, 0.612], ["O", 0.1454, 0.0723, 0.7355], ["Al", 0.8545, 0.8588, 0.9357], ["O", 0.1747, 0.5937, 0.8757], ["O", 0.7197, 0.0488, 0.5583], ["O", 0.9679, 0.9711, 0.8135], ["Al", 0.1586, 0.4571, 0.7502]]}, "definitions": "The barrier for holes is the channel's valence edge less the insulator's, and that for electrons is the insulator's conduction edge less the channel's. By our own rule, the glass's valence edge passes over one filled level for every 20 anions, which in oxides usually puts it 0.2 to 0.7 eV under the highest, and with nitrogen can put it further. Its conduction edge passes over up to as many empty levels that are spread over fewer than ten atoms.", "notes_on_the_results": {"caveats": ["The channel has next to no gap in this calculation, and any that the real one has would lower the barrier for electrons."], "why_null": "Most of this design's stacks have no gap, so charge can cross their interfaces and pin the line-up. The mean barriers are left null, as are those of each stack with no gap."}, "run_times": ["r²SCAN and HSE06 on the channel's crystal in our DFT code (8 atoms): 55 s on 16 vCPUs (Intel Xeon).", "melt, quench and vibrations of the glass with PET-MAD, 6 runs (120 atoms): 2,777 to 2,895 s each on 4 vCPUs (AMD EPYC).", "r²SCAN relaxation of the glass in our DFT code, 6 runs (120 atoms): 106 to 367 s each on 16 vCPUs (AMD EPYC, Intel Xeon).", "levels of the glass in our DFT code, once with HSE06 and twice with dielectric-dependent PBE0, 6 runs (120 atoms): 172 to 497 s each on 16 vCPUs (AMD EPYC, Intel Xeon).", "melt and quench of the insulator on the channel with PET-MAD, 10 runs (254 atoms): 532 to 3,785 s each on 16 vCPUs (AMD EPYC, Intel Xeon).", "r²SCAN relaxation of the stack in our DFT code, 10 runs (254 atoms): 186 to 644 s each on 16 vCPUs (AMD EPYC, Intel Xeon)."]}